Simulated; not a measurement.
{"material": "P6₃/mmc VP(10-10) on Fm-3m HfB₁₂(110)", "family": "joints between two conductors", "design": {"substrate": "HfB12", "film": "VP", "fit": 1}, "method": "One abrupt interface between two stoichiometric slabs in vacuum, at 0 K, with the film strained to the substrate. Indices are on the axes of each space group's standard setting. Each crystal was relaxed beforehand in r²SCAN+rVV10 in VASP. The learned potential PET-MAD ranked its faces and endings, and with D3 chose the arrangement, and but for magnetic metals and some other magnets set the film's thinning and inner displacements and each slab's far face, which DFT holds as they are. r²SCAN+rVV10 in our DFT code (PAW, 480 eV, dipole correction) relaxed up to 6 Å on each side of the interface, and the same atoms of each slab alone, for up to three pairs of endings. The values are those of the pair with the highest work of separation less the cost of its two cuts, which is the potential's less what the bare slabs gain in DFT.", "check_against_measurements": {"summary": "The works were compared with published values for 30 pairs. The 6 pairs of solid elements, whose values rest on estimated surface energies, were 0.27 J/m² off (root mean square), but the 24 of a metal on a carbide, nitride or boride, mostly measured as liquid drops and then raised by 28% (the median by which the solid metals' calculated surface energies exceed their liquids' measured surface tensions), were 1.3 J/m² too high on average, and their differences hardly beat predicting none (1.15 against 1.26 J/m²). The work functions of 41 faces, nearly all of elements, were 0.31 eV off, and 0.11 eV too low on average. Works between other compounds, and the distance, are unchecked. About a fifth of the library was added after this comparison: most of its magnets, ordered alloys and semimetals, every crystal of over 24 atoms, and those with Pr, Nd or a noble gas.", "properties": {"work of separation": {"bar": "missed, with an error in a change of 1.18 J/m², against a bar of 0.45 and 1.44 for predicting no change", "least_change_taken_as_resolved": "1.45 J/m²"}, "contact potential": {"bar": "missed, with an error in a change of 0.41 eV, against a bar of 0.30 and 0.82 for predicting no change", "least_change_taken_as_resolved": "0.45 eV"}}}, "warnings": ["Nothing tests how far the two crystals would react in time, or whether this interface could be grown. Other faces, endings or oxygen contents can give very different values."], "caution": "Some of these results are doubtful; see the notes after them.", "substrate": {"formula": "HfB12", "space_group": "Fm-3m", "lattice_lengths_A": [7.364, 7.364, 7.364], "face": "(110)", "cells_in_the_ending": 1, "outer_planes_before_relaxing": "B₅, HfB₂ at 0.9 Å, B₅ at 1.8 Å, B₅ at 2.6 Å", "on_the_relaxed_bare_face": "each element's outermost atom lies at a depth of 0.0 Å for B and 1.6 Å for Hf", "bare_work_function_eV": 5.04}, "film": {"formula": "VP", "space_group": "P6_3/mmc", "lattice_lengths_A": [3.137, 3.137, 6.195], "face": "(10-10)", "cells_in_the_ending": 1, "outer_planes_before_relaxing": "P, V₂ at 0.9 Å, P at 1.8 Å, P at 2.7 Å", "on_the_relaxed_bare_face": "each element's outermost atom lies at a depth of 0.0 Å for P and 1.0 Å for V", "note": "The lattice lengths are the unstrained crystal's, and the bare levels the strained film's.", "bare_work_function_eV": 4.87}, "fit": "6 cells of VP(10-10) on 3 of HfB₁₂(110), with [1-210] along [1-1-2], in 115.0 Å² and 276 atoms; the film is strained by +2.9% and −4.2% in the plane and +0.1% along its normal", "values": {"work_of_separation_J_per_m2": 2.87, "shortest_distance_across_A": 1.86, "contact_potential_eV": -0.16}, "standard_errors": {}, "definitions": {"work_of_separation_J_per_m2": "The energy to part the interface into two relaxed slabs, with the film still strained.", "shortest_distance_across_A": "The shortest distance between an atom of the substrate and one of the film.", "contact_potential_eV": "The film's work function less the substrate's, on the bare faces that join."}, "search": ["the learned potential PET-MAD, with D3's dispersion, relaxed 30 placings of 3 pairs of endings, and has a work of separation of 2.94 J/m² for this one", "HfB₁₂ ends, before relaxing and in one cell of its face, in B₅, HfB₂ at 0.9 Å, B₅ at 1.8 Å, B₅ at 2.6 Å", "VP ends, before relaxing and in one cell of its face, in P, V₂ at 0.9 Å, P at 1.8 Å, P at 2.7 Å"], "other_endings": ["in the same DFT with HfB₁₂ ending in HfB₂, B₅ at 0.9 Å, B₅ at 1.7 Å, HfB₂ at 2.6 Å, which ranks 0.21 J/m² behind: contact potential +0.43 eV and work of separation 2.57 J/m², with a bare work function of 4.44 eV for HfB₁₂ and P–B nearest across (its joined cell's furthest atom, of P, moved 1.29 Å; less sure, for a rearranged joined cell)", "in the same DFT with HfB₁₂ ending in B₅, B₅ at 0.9 Å, HfB₂ at 1.8 Å, B₅ at 2.6 Å, which ranks 0.37 J/m² behind: contact potential −0.13 eV and work of separation 2.24 J/m², with a bare work function of 5.00 eV for HfB₁₂ and P–B nearest across (its joined cell's furthest atom, of B, moved 0.71 Å; less sure, for a rearranged bare slab)"], "bonding": "shortest distance across 1.86 Å (P–B, the film's atom first); contacts within 1.17 times their covalent radii and 0.7 Å of both atoms' shortest: P–B 12.2 per nm² at 1.86–2.05 Å, V–B 21.7 per nm² at 2.08–2.72 Å, P–Hf 0.9 per nm² at 2.46 Å", "structure": {"cell_A": [[5.207, 7.364, 0.0], [-10.414, 7.364, 0.0], [0.0, 0.0, 38.4]], "symbols": "B B B B B Hf B B B B B B B B B B B B Hf B B B B B B B B B B B B Hf B B B B B B B B B B B B Hf B B B B B B B B B B B B Hf B B B B B B B B B B B B Hf B B B B B B B B B B B B Hf B B B B B B B B B B B B Hf B B B B B B B B B B B B Hf B B B B B B B B B B B B Hf B B B B B B B B B B B B Hf B B B B B B B B B B B B Hf B B B B B B B P V V P P V V P P V V P P V V P P V V P P V V P P V V P P V V P P V V P P V V P P V V P P V V P P V V P P V V P P V V P P V V P P V V P P V V P P V V P P V V P P V V P P V V P P V V P P V V P P V V P P V V P P V V P P V V P P V V P P V V P", "substrate_atoms": 156, "positions_from_the_learned_potential_A": [[-1.16, 9.62, 7.38], [-7.13, 6.42, 7.95], [-6.37, 5.12, 7.39], [-1.91, 8.31, 7.95], [-5.71, 11.05, 7.64], [-2.42, 11.05, 9.09], [-0.62, 7.36, 8.75], [-4.12, 7.36, 8.87], [-5.24, 11.05, 9.36], [-8.44, 6.01, 9.32], [-1.58, 8.54, 9.67], [-3.24, 8.72, 9.32], [-6.79, 6.19, 9.67], [-4.18, 12.15, 10.23], [-0.75, 9.77, 10.45], [-4.18, 9.94, 10.23], [-5.96, 4.96, 10.44], [-2.78, 7.37, 10.4], [-5.31, 7.37, 11.47], [-3.36, 11.05, 11.34], [-1.67, 11.05, 11.34], [-2.67, 7.36, 12.09], [-0.84, 9.78, 12.19], [-4.31, 12.32, 12.09], [-6.05, 4.95, 12.19], [-4.31, 9.77, 12.09], [-1.74, 8.6, 13.02], [-3.49, 13.47, 13.06], [-6.93, 6.15, 12.99], [-3.5, 8.62, 13.07], [-5.1, 11.06, 13.08], [-2.48, 11.1, 13.61], [-0.85, 7.34, 13.84], [-4.4, 7.33, 13.92], [-4.93, 11.12, 14.8], [-8.79, 6.4, 14.95], [-1.77, 8.46, 14.85], [-3.58, 8.5, 14.95], [-6.99, 6.08, 14.74], [-4.53, 12.61, 15.81], [-0.83, 9.55, 15.73], [-4.56, 9.68, 15.84], [-6.06, 4.91, 15.57], [-2.63, 7.16, 15.76], [-5.03, 6.98, 16.19], [-3.55, 11.13, 15.99], [-1.83, 10.98, 16.01], [-2.37, 6.77, 17.46], [-1.25, 10.05, 17.32], [-4.04, 12.08, 17.33], [-6.25, 4.44, 17.38], [-4.21, 10.38, 17.51], [-6.36, 9.62, 7.38], [3.28, 6.42, 7.95], [-6.37, 12.48, 7.39], [-7.12, 8.31, 7.95], [-0.51, 3.69, 7.64], [-7.63, 11.05, 9.09], [-5.83, 7.36, 8.75], [-9.32, 7.36, 8.87], [-0.04, 3.68, 9.36], [1.97, 6.01, 9.32], [-6.79, 8.54, 9.67], [-8.44, 8.72, 9.32], [3.62, 6.19, 9.67], [1.02, 4.79, 10.23], [-5.96, 9.77, 10.45], [1.02, 2.58, 10.23], [-5.96, 12.32, 10.44], [-7.99, 7.37, 10.4], [5.1, 7.37, 11.47], [1.85, 3.68, 11.34], [-6.88, 11.05, 11.34], [-7.87, 7.36, 12.09], [-6.05, 9.78, 12.19], [0.9, 4.95, 12.09], [-6.05, 12.31, 12.19], [0.9, 2.41, 12.09], [-6.92, 8.59, 12.97], [1.71, 6.11, 12.97], [3.47, 6.12, 12.98], [-8.66, 8.67, 13.06], [0.06, 3.68, 13.04], [2.55, 3.78, 13.68], [-6.1, 7.4, 13.99], [-9.61, 7.41, 13.83], [0.07, 3.65, 14.72], [1.69, 6.08, 14.74], [-7.05, 8.85, 14.7], [-8.76, 8.49, 14.9], [3.44, 6.04, 14.78], [0.9, 4.88, 15.63], [-6.26, 10.15, 15.55], [0.87, 2.41, 15.73], [-6.21, 12.11, 15.64], [-7.55, 7.44, 15.7], [-0.28, 0.2, 16.32], [1.77, 3.74, 16.78], [-6.9, 11.1, 17.0], [-7.34, 7.24, 17.36], [-5.74, 9.68, 17.18], [0.61, 5.03, 17.35], [-5.71, 12.62, 17.32], [0.84, 2.44, 17.47], [-1.16, 2.26, 7.38], [-1.92, 6.42, 7.95], [-1.16, 5.12, 7.39], [3.29, 8.31, 7.95], [-0.51, 11.05, 7.64], [-2.42, 3.69, 9.09], [4.58, 7.36, 8.75], [1.09, 7.36, 8.87], [-0.04, 11.05, 9.36], [-3.24, 6.01, 9.32], [-1.58, 1.18, 9.67], [1.97, 8.72, 9.32], [-1.58, 6.19, 9.67], [-4.18, 4.79, 10.23], [-0.75, 2.41, 10.45], [1.02, 9.94, 10.23], [-0.75, 4.96, 10.44], [2.42, 7.37, 10.4], [-0.11, 7.37, 11.47], [-3.36, 3.68, 11.34], [-1.67, 3.68, 11.34], [2.54, 7.36, 12.09], [-0.84, 2.42, 12.19], [-4.31, 4.95, 12.09], [-0.84, 4.95, 12.19], [0.9, 9.77, 12.09], [-1.74, 1.23, 12.97], [-3.51, 6.12, 12.96], [-1.74, 6.12, 12.94], [1.7, 8.6, 12.95], [0.02, 11.03, 13.04], [-2.5, 3.65, 13.79], [4.33, 7.35, 13.91], [0.82, 7.34, 13.84], [-0.15, 10.93, 14.72], [-3.46, 5.96, 14.7], [-1.76, 1.28, 14.74], [1.7, 8.6, 14.7], [-1.72, 6.08, 14.68], [-4.32, 4.77, 15.54], [-0.94, 2.5, 15.59], [0.85, 9.73, 15.55], [-0.91, 4.89, 15.55], [2.57, 7.36, 15.62], [0.06, 7.25, 16.19], [-3.62, 3.52, 16.61], [-1.92, 3.71, 16.49], [2.48, 7.43, 17.28], [-0.96, 2.51, 17.34], [-4.5, 4.8, 17.28], [-1.3, 5.19, 17.22], [0.41, 9.59, 17.2], [-2.92, 5.78, 31.02], [-4.99, 5.4, 29.92], [-2.59, 3.7, 29.92], [-0.32, 3.94, 29.25], [-3.79, 4.55, 28.18], [-4.25, 6.72, 27.34], [-1.6, 4.84, 27.34], [0.55, 5.17, 26.42], [-2.92, 5.78, 25.57], [-5.09, 5.48, 24.64], [-2.49, 3.63, 24.64], [-0.32, 3.94, 23.72], [-3.77, 4.54, 22.87], [-4.22, 6.68, 21.94], [-1.6, 4.87, 22.0], [0.53, 5.18, 20.96], [-2.93, 5.58, 20.18], [-5.08, 5.54, 19.18], [-2.66, 3.72, 18.67], [-0.39, 3.93, 18.65], [-8.13, 9.46, 31.02], [0.21, 1.72, 29.92], [-7.79, 7.38, 29.92], [-5.52, 7.62, 29.25], [-9.0, 8.24, 28.18], [0.96, 3.04, 27.34], [-6.81, 8.53, 27.34], [-4.66, 8.85, 26.42], [-8.13, 9.46, 25.57], [0.11, 1.79, 24.64], [-7.7, 7.32, 24.64], [-5.53, 7.62, 23.72], [-9.01, 8.25, 22.86], [0.96, 3.04, 21.93], [-6.82, 8.56, 21.96], [-4.62, 8.85, 20.98], [-8.12, 9.49, 20.18], [0.12, 1.73, 19.29], [-7.71, 7.37, 19.48], [-5.75, 7.91, 18.34], [-1.18, 8.24, 31.02], [-3.26, 7.86, 29.92], [-0.85, 6.16, 29.92], [1.42, 6.39, 29.25], [-2.05, 7.01, 28.18], [-2.51, 9.17, 27.34], [0.14, 7.3, 27.34], [2.28, 7.62, 26.42], [-1.19, 8.24, 25.57], [-3.36, 7.93, 24.64], [-0.75, 6.09, 24.64], [1.42, 6.39, 23.72], [-2.04, 7.01, 22.86], [-2.47, 9.15, 21.96], [0.12, 7.32, 21.89], [2.27, 7.62, 20.95], [-1.24, 8.32, 20.09], [-3.46, 7.57, 19.29], [-0.92, 6.2, 19.11], [1.44, 6.35, 18.42], [-6.39, 11.92, 31.02], [1.95, 4.18, 29.92], [-6.06, 9.84, 29.92], [-3.79, 10.08, 29.25], [-7.26, 10.69, 28.18], [2.7, 5.49, 27.34], [-5.07, 10.98, 27.34], [-2.92, 11.3, 26.42], [-6.39, 11.92, 25.57], [1.85, 4.25, 24.64], [-5.96, 9.77, 24.64], [-3.79, 10.08, 23.72], [-7.28, 10.7, 22.86], [2.68, 5.5, 21.95], [-5.11, 10.99, 21.93], [-2.92, 11.3, 21.05], [-6.48, 11.94, 20.21], [1.83, 4.15, 19.12], [-5.98, 9.91, 19.35], [-2.81, 9.39, 18.19], [-4.66, 3.33, 31.02], [-1.52, 10.31, 29.92], [0.89, 8.61, 29.92], [-2.05, 1.49, 29.25], [-0.32, 9.46, 28.18], [-5.98, 4.26, 27.34], [-3.34, 2.39, 27.34], [-1.19, 2.71, 26.42], [-4.66, 3.33, 25.57], [-1.62, 10.38, 24.64], [0.98, 8.54, 24.64], [-2.06, 1.49, 23.72], [-0.31, 9.45, 22.86], [-5.93, 4.25, 21.97], [-3.35, 2.37, 21.96], [-1.2, 2.71, 21.0], [-4.5, 3.37, 20.15], [-1.4, 10.68, 19.43], [0.95, 8.55, 19.12], [3.16, 8.78, 18.41], [-9.86, 7.01, 31.02], [3.69, 6.63, 29.92], [-4.32, 12.29, 29.92], [-7.26, 5.17, 29.25], [-5.52, 13.14, 28.18], [-0.78, 0.58, 27.34], [-8.54, 6.07, 27.34], [-6.39, 6.39, 26.42], [-9.87, 7.01, 25.57], [3.59, 6.7, 24.64], [-4.23, 12.22, 24.64], [-7.26, 5.17, 23.72], [-5.55, 13.15, 22.86], [-0.78, 0.57, 21.93], [-8.58, 6.09, 21.97], [-6.39, 6.38, 21.05], [-4.68, 14.33, 20.16], [3.64, 6.62, 19.13], [-4.34, 12.17, 19.39], [-7.66, 5.45, 18.18]], "relaxed_positions_A": [[-1.16, 9.62, 7.38], [-7.13, 6.42, 7.95], [-6.37, 5.12, 7.39], [-1.91, 8.31, 7.95], [-5.71, 11.05, 7.64], [-2.42, 11.05, 9.09], [-0.62, 7.36, 8.75], [-4.12, 7.36, 8.87], [-5.24, 11.05, 9.36], [-8.44, 6.01, 9.32], [-1.58, 8.54, 9.67], [-3.24, 8.72, 9.32], [-6.79, 6.19, 9.67], [-4.18, 12.15, 10.23], [-0.75, 9.77, 10.45], [-4.18, 9.94, 10.23], [-5.96, 4.96, 10.44], [-2.78, 7.37, 10.4], [-5.31, 7.37, 11.47], [-3.36, 11.05, 11.34], [-1.67, 11.05, 11.34], [-2.67, 7.36, 12.09], [-0.84, 9.78, 12.19], [-4.31, 12.32, 12.09], [-6.05, 4.95, 12.19], [-4.31, 9.77, 12.09], [-1.72, 8.58, 13.0], [-3.5, 13.48, 13.04], [-6.94, 6.15, 13.0], [-3.48, 8.63, 13.06], [-5.1, 11.06, 13.09], [-2.5, 11.12, 13.6], [-0.84, 7.33, 13.86], [-4.38, 7.33, 13.88], [-4.97, 11.12, 14.81], [-8.77, 6.36, 14.92], [-1.75, 8.49, 14.82], [-3.55, 8.53, 14.88], [-6.95, 6.12, 14.77], [-4.48, 12.56, 15.77], [-0.79, 9.59, 15.7], [-4.53, 9.68, 15.8], [-6.02, 4.96, 15.62], [-2.62, 7.25, 15.75], [-5.05, 7.11, 16.18], [-3.53, 11.1, 15.99], [-1.8, 11.01, 16.0], [-2.43, 7.28, 17.44], [-1.2, 10.07, 17.31], [-4.05, 12.02, 17.35], [-6.3, 4.44, 17.4], [-4.14, 10.3, 17.47], [-6.36, 9.62, 7.38], [3.28, 6.42, 7.95], [-6.37, 12.48, 7.39], [-7.12, 8.31, 7.95], [-0.51, 3.69, 7.64], [-7.63, 11.05, 9.09], [-5.83, 7.36, 8.75], [-9.32, 7.36, 8.87], [-0.04, 3.68, 9.36], [1.97, 6.01, 9.32], [-6.79, 8.54, 9.67], [-8.44, 8.72, 9.32], [3.62, 6.19, 9.67], [1.02, 4.79, 10.23], [-5.96, 9.77, 10.45], [1.02, 2.58, 10.23], [-5.96, 12.32, 10.44], [-7.99, 7.37, 10.4], [5.1, 7.37, 11.47], [1.85, 3.68, 11.34], [-6.88, 11.05, 11.34], [-7.87, 7.36, 12.09], [-6.05, 9.78, 12.19], [0.9, 4.95, 12.09], [-6.05, 12.31, 12.19], [0.9, 2.41, 12.09], [-6.94, 8.62, 12.98], [1.7, 6.11, 12.98], [3.47, 6.12, 12.99], [-8.7, 8.63, 13.02], [0.05, 3.68, 13.06], [2.55, 3.76, 13.69], [-6.08, 7.41, 13.94], [-9.63, 7.4, 13.86], [0.04, 3.64, 14.73], [1.68, 6.08, 14.76], [-7.01, 8.8, 14.74], [-8.76, 8.5, 14.85], [3.42, 6.03, 14.79], [0.9, 4.86, 15.62], [-6.25, 10.1, 15.58], [0.87, 2.38, 15.7], [-6.19, 12.16, 15.69], [-7.62, 7.44, 15.73], [-0.25, 0.17, 16.37], [1.8, 3.65, 16.75], [-6.86, 11.05, 17.01], [-7.45, 7.28, 17.39], [-5.69, 9.64, 17.19], [0.73, 4.92, 17.32], [-5.75, 12.55, 17.41], [0.91, 2.33, 17.45], [-1.16, 2.26, 7.38], [-1.92, 6.42, 7.95], [-1.16, 5.12, 7.39], [3.29, 8.31, 7.95], [-0.51, 11.05, 7.64], [-2.42, 3.69, 9.09], [4.58, 7.36, 8.75], [1.09, 7.36, 8.87], [-0.04, 11.05, 9.36], [-3.24, 6.01, 9.32], [-1.58, 1.18, 9.67], [1.97, 8.72, 9.32], [-1.58, 6.19, 9.67], [-4.18, 4.79, 10.23], [-0.75, 2.41, 10.45], [1.02, 9.94, 10.23], [-0.75, 4.96, 10.44], [2.42, 7.37, 10.4], [-0.11, 7.37, 11.47], [-3.36, 3.68, 11.34], [-1.67, 3.68, 11.34], [2.54, 7.36, 12.09], [-0.84, 2.42, 12.19], [-4.31, 4.95, 12.09], [-0.84, 4.95, 12.19], [0.9, 9.77, 12.09], [-1.75, 1.23, 12.99], [-3.5, 6.11, 12.96], [-1.73, 6.12, 12.96], [1.69, 8.6, 12.96], [-0.0, 11.03, 13.06], [-2.48, 3.66, 13.82], [4.32, 7.35, 13.91], [0.83, 7.36, 13.88], [-0.14, 10.97, 14.74], [-3.45, 6.0, 14.72], [-1.74, 1.26, 14.78], [1.73, 8.64, 14.71], [-1.7, 6.09, 14.75], [-4.3, 4.82, 15.57], [-0.93, 2.49, 15.64], [0.92, 9.79, 15.57], [-0.92, 4.88, 15.61], [2.57, 7.36, 15.64], [-0.0, 7.21, 16.28], [-3.62, 3.59, 16.73], [-1.91, 3.71, 16.62], [2.45, 7.41, 17.32], [-0.91, 2.49, 17.39], [-4.61, 4.93, 17.25], [-1.14, 5.07, 17.37], [0.45, 9.59, 17.22], [-3.0, 5.82, 31.07], [-5.08, 5.44, 29.97], [-2.67, 3.74, 29.97], [-0.4, 3.98, 29.3], [-3.87, 4.59, 28.23], [-4.33, 6.76, 27.39], [-1.68, 4.88, 27.39], [0.47, 5.21, 26.47], [-3.01, 5.82, 25.62], [-5.18, 5.52, 24.69], [-2.57, 3.67, 24.69], [-0.4, 3.98, 23.77], [-3.86, 4.57, 22.92], [-4.31, 6.72, 21.99], [-1.7, 4.88, 21.97], [0.42, 5.26, 21.02], [-3.09, 5.64, 20.2], [-5.24, 5.57, 19.18], [-2.5, 3.67, 18.88], [-0.23, 4.16, 18.9], [-8.21, 9.5, 31.07], [0.13, 1.76, 29.97], [-7.87, 7.42, 29.97], [-5.61, 7.66, 29.3], [-9.08, 8.28, 28.23], [0.88, 3.07, 27.39], [-6.89, 8.57, 27.39], [-4.74, 8.89, 26.47], [-8.21, 9.5, 25.62], [0.03, 1.83, 24.69], [-7.78, 7.36, 24.69], [-5.61, 7.66, 23.77], [-9.09, 8.3, 22.91], [0.88, 3.09, 21.96], [-6.9, 8.6, 22.01], [-4.71, 8.88, 21.06], [-8.16, 9.52, 20.23], [0.08, 1.87, 19.29], [-7.79, 7.38, 19.49], [-5.83, 7.96, 18.36], [-1.27, 8.28, 31.07], [-3.34, 7.9, 29.97], [-0.93, 6.2, 29.97], [1.34, 6.43, 29.3], [-2.14, 7.05, 28.23], [-2.59, 9.21, 27.39], [0.05, 7.34, 27.39], [2.2, 7.66, 26.47], [-1.27, 8.28, 25.62], [-3.44, 7.97, 24.69], [-0.84, 6.13, 24.69], [1.33, 6.43, 23.77], [-2.13, 7.04, 22.9], [-2.56, 9.19, 22.0], [0.03, 7.35, 21.93], [2.21, 7.67, 21.0], [-1.28, 8.39, 20.18], [-3.55, 7.64, 19.36], [-1.12, 6.34, 19.13], [1.38, 6.31, 18.45], [-6.47, 11.96, 31.07], [1.87, 4.22, 29.97], [-6.14, 9.88, 29.97], [-3.87, 10.12, 29.3], [-7.34, 10.73, 28.23], [2.61, 5.53, 27.39], [-5.15, 11.02, 27.39], [-3.01, 11.34, 26.47], [-6.48, 11.96, 25.62], [1.77, 4.29, 24.69], [-6.04, 9.81, 24.69], [-3.87, 10.12, 23.77], [-7.36, 10.75, 22.9], [2.61, 5.54, 21.98], [-5.16, 11.03, 21.98], [-2.99, 11.34, 21.06], [-6.5, 11.99, 20.27], [2.08, 4.03, 18.88], [-5.97, 9.98, 19.35], [-2.72, 9.21, 17.99], [-4.74, 3.37, 31.07], [-1.6, 10.35, 29.97], [0.8, 8.65, 29.97], [-2.14, 1.53, 29.3], [-0.4, 9.5, 28.23], [-6.07, 4.3, 27.39], [-3.42, 2.43, 27.39], [-1.27, 2.75, 26.47], [-4.74, 3.37, 25.62], [-1.7, 10.42, 24.69], [0.9, 8.58, 24.69], [-2.14, 1.53, 23.77], [-0.38, 9.5, 22.91], [-6.01, 4.28, 21.97], [-3.43, 2.42, 21.96], [-1.29, 2.73, 21.06], [-4.62, 3.41, 20.13], [-1.51, 10.6, 19.43], [0.92, 8.54, 19.11], [3.17, 8.77, 18.42], [-9.95, 7.05, 31.07], [3.6, 6.67, 29.97], [-4.4, 12.33, 29.97], [-7.34, 5.21, 29.3], [-5.61, 13.18, 28.23], [-0.86, 0.62, 27.39], [-8.63, 6.11, 27.39], [-6.48, 6.43, 26.47], [-9.95, 7.05, 25.62], [3.5, 6.74, 24.69], [-4.31, 12.26, 24.69], [-7.35, 5.21, 23.77], [-5.63, 13.19, 22.91], [-0.85, 0.6, 21.97], [-8.66, 6.13, 22.02], [-6.49, 6.45, 21.09], [-4.74, 14.42, 20.2], [3.57, 6.64, 19.21], [-4.39, 12.23, 19.39], [-7.69, 5.49, 18.19]], "largest_force_eV_per_A": 0.071}, "notes_on_the_results": {"warnings": ["The joined cell has rearranged, moving an atom of P in VP by 1.5 Å, and another search could end elsewhere.", "The crystals have begun to react or mix, and the values include that. These atoms have lost at least half of their shortest bonds to their own crystal, and are bonded to the other: 1 P of VP (from V to B).", "Alone, the slab of HfB₁₂ has rearranged, moving an atom of B by 1.7 Å. Its bare levels are that slab's, and the work is measured against it."]}, "run_times": ["structure search with the learned potential PET-MAD and D3 (276 atoms): 1,190 s on 16 vCPUs (AMD EPYC).", "r²SCAN+rVV10 relaxation of a slab in our DFT code, 8 runs (120 to 276 atoms): 198 to 2,739 s each on 16 vCPUs (Intel Xeon).", "r²SCAN+rVV10 single point of a slab in our DFT code, 3 runs (276 atoms): 271 to 476 s each on 60 vCPUs (AMD EPYC, Intel Xeon).", "r²SCAN+rVV10 single point of a slab in our DFT code, 4 runs (120 to 156 atoms): 67 to 268 s each on 16 vCPUs (Intel Xeon)."]}